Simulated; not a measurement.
{"title": "A matched pair for the selective deposition of Ru: RuCp₂, with no inhibitor, on NH-covered TiN and on SiO₂", "precursor": "RuCp₂ [bis(cyclopentadienyl)ruthenium]", "co-reactant": "H₂ [hydrogen]", "series": ["Selective deposition: RuCp₂ [bis(cyclopentadienyl)ruthenium], with no inhibitor, on two surfaces. The first is each member in turn, and the second is amorphous SiO₂ with 4.1 OH per nm²", "Selective deposition: each precursor, with no inhibitor, on two surfaces. The first is TiN(111), with a full layer of NH in the places of the next N, and the second is amorphous SiO₂ with 4.1 OH per nm²"], "method": "Plane-wave PAW DFT, on periodic slabs. Learned potentials quenched any glass and proposed the poses and paths, and r²SCAN+rVV10 refined the lowest, so it gives the structures, bond lengths and charges. The other functionals' energies are single points on those structures, with hybrids only where the slab has a gap. A lower pose or path may exist, and only a few sorts of first reaction were searched.", "known_errors": "Such calculations failed our test of whether they predict a measured selectivity. A kinetic rule, which we fixed beforehand, turned their energies into a call of growth on one surface, on the other, or with no selectivity. It was right for 22 of 50 published cases (44%), where always saying “no selectivity” is right for 25. Of the 25 selective cases it got 6 and had 3 backwards, and it called 9 of the other 25 selective. Where all the functionals agreed it was right for 19 of 38. On 24 further cases it got 11, as does that same guess. This tests the slabs, the energies and that rule together, and says nothing of any one energy's accuracy. The simpler comparisons of rates that are given here weren't tested themselves, and neither they nor the methods' agreement should be read as a forecast of whether or where a film grows. Each surface is one small, ideal patch, which is taken to stay as it is. A rate is that of the most reactive site that was found, however scarce, so a face with few such sites can seem as reactive as one with many. Steps, grain boundaries, dirt, later reactions, the precursor's decomposition in the gas and the growth of nuclei are left out, so a ratio of first steps' rates isn't a film's selectivity. This method's transition states missed our check against measurements: r²SCAN+rVV10 put 18 of 19, mostly of small molecules on silicon and metals, lower against the gas than experiments do, and was off by 0.38 eV on average (76% of their mean size, or 3.7 decades in a rate at 250 °C), and rev-vdW-DF2 by 0.30 eV (59%). A second check judged r²SCAN+rVV10's mean errors by pass marks that we fixed beforehand. Its measurements are mostly of small molecules, and its desorptions mostly of weakly bound ones, near 200 K. The 55 free-energy barriers to desorption from metals were 22% off, mostly too high, which passes, but is no better than guessing one value for all (rev-vdW-DF2 was 30% off, mostly too low, and misses). Without Au and Ag r²SCAN+rVV10's error is 32%, which would miss. The 31 on bare oxides and graphite were 18% off, which passes (rev-vdW-DF2 was 29% off, and misses). The 20 prefactors of desorption were 1.5 decades off, mostly too high, which only just passes, but is no better than guessing one value for all. The 16 free-energy barriers to a first reaction on metals were 26% off, mostly too low, which misses (rev-vdW-DF2 was 26% off, mostly too low, and misses). The 14 free-energy barriers to a layer's decomposition on metals were 51% off, mostly too high, which misses, and is no better than guessing one value for all (rev-vdW-DF2 was 50% off, and misses). The worst was four times too high, in a perfect layer that left its fragments no free site, and 3 more layers gave no value. The 10 chances that a precursor reacts at a collision were 4.2 decades off, too high in 8, which misses, and is no better than guessing one value for all (rev-vdW-DF2 was 4.0 decades off, too high in 8, and misses). About half of those references are our estimates from the dose that saturates a face, whereas the calculation is for its best site. The 12 chances that H₂ or CH₄ reacts at a collision with a metal were 1.6 decades off, too high in 12, which passes (rev-vdW-DF2 was 1.0 decades off, too high in 10, and passes). The 43 full layers' densities were 27% off, which misses. On metals the outcome was right for 42 of 43 molecules that react on heating, and 18 of 27 that leave whole, which misses. Another 5 of its slowest cases hadn't ended. No rate was checked for a precursor of Mo, Ru or Hf, on a native oxide, or for any precursor on a layer. The SiO₂ slab isn't in its lowest form. The values here count from the slab as it was prepared, unless they say otherwise.", "definitions": "Energies are electronic ones, in eV, with no zero-point term. A binding energy, a top and a reaction energy count from the surface and the molecule apart, and are negative where they lie lower. A reaction's top is its highest saddle, or what stands in for one, and its products may lie higher still. Its barrier is that top above the whole molecule's bound state, as it's given. No barrier was searched between that state and the gas or a path's start, so the desorption barrier is taken as the binding's size. A reaction's values are those of the site where its path was followed, and its product may lie lower at another. A table of the fastest reaction's rates takes each method's own fastest at each temperature. A star marks what is bound to the surface, and ·H a molecule or ligand that has taken up a hydrogen.", "rates": {"about": "Rates are by transition-state theory, from each named method's energies on r²SCAN+rVV10's structures, with a value for each temperature. The spread is the range of the methods' logarithms. rev-vdW-DF2 and optB88-vdW are close kin, so their agreement shows little. Gases are ideal, with their translation, rigid rotation, symmetry number and spin. Calculated vibrations are r²SCAN+rVV10's harmonic ones, of the whole molecule and of the surface's light atoms that it engages. A small imaginary one counts as real, and any under 50 cm⁻¹ is raised to that. Every site is taken to cover 0.2 nm², to match the calculated one, to ignore its neighbours and to trap each molecule that strikes it while it's empty. Desorption follows from that by detailed balance. “At once” marks a constant over kT/h, about 10¹³ s⁻¹, where this theory fails and no spread is given. A reaction's rate is how fast an unreacted site is converted for good, if that were its only reaction. A product can fall back until its by-product leaves, or until a further step uses it up, which is assumed to take a second. Only the time that a site spends unreacted is counted, so a rate can exceed that step's. The rate includes the wait for a molecule, so it can't exceed the collisions, and methods that all reach that limit may still differ on the barrier. Tunnelling, other conformers and a weakly bound molecule's free gliding are left out, so the spread isn't the whole error. These are single steps on an ideal face, and not rates of growth.", "celsius": [150, 250, 350], "pressures_Pa": {"precursor": 10, "co-reactant": 100}}, "surfaces": {"NH-covered TiN": {"is": "TiN(111), with a full layer of NH in the places of the next N", "note": "The full, ordered layer is an idealised ending.", "work_function_eV": {"r²SCAN+rVV10": 2.49}}, "SiO₂": {"is": "amorphous SiO₂ with 4.1 OH per nm²", "note": "This is one patch of 1.5 nm² of one glass, whose sites differ from each other and from other patches'. It has strained small rings, and hollows about 5 Å deep.", "slab's_band_edges_from_the_vacuum_eV": {"r²SCAN+rVV10": {"highest_filled": -8.15, "lowest_empty": -1.93}, "HSE06-D3(BJ)": {"highest_filled": -9.09, "lowest_empty": -1.75}}}}, "precursor_on_the_clean_surfaces": {"NH-covered TiN": {"cell": "0.93 nm², 120 atoms before the gas, 3×3 k-points and 540 eV", "whole_molecule": {"shortest_distances_Å": {"its C to the face's H": 2.5}, "bader_charge_of_the_bound_molecule_e": -0.01, "binding_energy_eV": {"r²SCAN+rVV10": -0.65, "rev-vdW-DF2": -0.53, "optB88-vdW": -0.71, "spread": "0.18 eV (28%)"}, "vibrations": "calculated", "desorption": {"log10_prefactor_per_second_at_250_C": 16.5, "log10_rate_constant_per_second": {"r²SCAN+rVV10": [10.0, 11.3, 12.1], "rev-vdW-DF2": [11.5, 12.5, 13.1], "optB88-vdW": [9.4, 10.8, 11.7], "spread": [2.1, 1.7, 1.4]}}}, "fastest_reaction_by_r²SCAN+rVV10_at_250_C": {"equation": "N–H* + RuCp₂ → N–Ru(C₅H₅)* + CpH", "sort": "exchange of its C₅H₅ with the face's N–H", "lengths_at_its_top_Å": {"N–H, parting": 1.52, "H–C, forming": 2.65, "Ru–N, forming": 2.37}, "barrier_eV": {"r²SCAN+rVV10": 3.16, "rev-vdW-DF2": 3.08, "optB88-vdW": 2.98, "spread": "0.18 eV (6%)"}, "top_eV": {"r²SCAN+rVV10": 2.5, "rev-vdW-DF2": 2.54, "optB88-vdW": 2.27, "spread": "0.27 eV (11%)"}, "reaction_energy_with_the_by_product_in_the_gas_eV": {"r²SCAN+rVV10": 0.91, "rev-vdW-DF2": 0.81, "optB88-vdW": 0.68, "spread": "0.23 eV (25%)"}, "desorption_barrier_of_the_by_product_eV": "The products lie under 0.1 eV higher apart than where the path ended, which may be a strained state.", "vibrations": "calculated", "log10_prefactor_per_second_at_250_C": 13.6}, "log10_rate_of_the_fastest_reaction_per_site_per_second": {"r²SCAN+rVV10": [-28.1, -22.6, -18.7], "rev-vdW-DF2": [-28.6, -23.0, -19.1], "optB88-vdW": [-25.3, -20.3, -16.9], "spread": [3.3, 2.7, 2.2]}}}, "co_reactant_on_the_clean_surface": {"NH-covered TiN": {"cell": "0.93 nm², 120 atoms before the gas, 3×3 k-points and 540 eV", "whole_molecule": {"shortest_distances_Å": {"its H to the face's H": 2.31}, "bader_charge_of_the_bound_molecule_e": 0.0, "binding_energy_eV": {"r²SCAN+rVV10": -0.06, "rev-vdW-DF2": -0.06, "optB88-vdW": -0.07, "spread": "0.01 eV"}, "vibrations": "calculated", "desorption": {"log10_rate_constant_per_second": {"r²SCAN+rVV10": ["at once", "at once", 13.0], "rev-vdW-DF2": ["at once", 13.0, 13.0], "optB88-vdW": [12.9, 12.9, 12.8], "spread": [null, null, 0.2]}}}, "reactions": "None was found, of the sorts that are searched."}}, "co_reactant_on_what_the_precursor_leaves_at_250_C": {"SiO₂": {"the_fragment": "It's the product of O–H* + RuCp₂ → O–Ru(C₅H₅)* + CpH. The fragment is taken as given. An atom that is called the face's may be the fragment's.", "cell": "1.45 nm², 111 atoms before the gas, 1×1 k-points and 540 eV", "whole_molecule": {"shortest_distances_Å": {"its H to the face's Ru": 1.76}, "its_most_stretched_bond": "H–H, by 13%", "bader_charge_of_the_bound_molecule_e": -0.02, "binding_energy_eV": {"r²SCAN+rVV10": -0.39, "rev-vdW-DF2": -0.32, "optB88-vdW": -0.32, "HSE06-D3(BJ)": -0.38, "ωB97M-V": -0.4, "spread": "0.08 eV (21%)"}, "vibrations": "calculated", "desorption": {"log10_prefactor_per_second_at_250_C": 15.2, "log10_rate_constant_per_second": {"r²SCAN+rVV10": [11.8, 12.4, 12.9], "rev-vdW-DF2": [12.6, "at once", "at once"], "optB88-vdW": [12.6, "at once", "at once"], "HSE06-D3(BJ)": [11.9, 12.5, 13.0], "ωB97M-V": [11.7, 12.3, 12.8], "spread": [0.9, null, null]}}}, "fastest_reaction_by_r²SCAN+rVV10_at_250_C": {"equation": "Ru(C₅H₅)* + H₂ → RuH* + CpH", "doubts": ["Some of these results are doubtful; see the notes after them."], "sort": "transfer of its hydrogen to the fragment's C₅H₅", "lengths_at_its_top_Å": {"H–H, parting": 3.1, "H–C, forming": 1.1, "Ru–H, forming": 1.58}, "barrier_eV": {"r²SCAN+rVV10": 1.33, "rev-vdW-DF2": 1.29, "optB88-vdW": 1.24, "HSE06-D3(BJ)": 1.42, "ωB97M-V": 1.52, "spread": "0.28 eV (21%)"}, "top_eV": {"r²SCAN+rVV10": 0.94, "rev-vdW-DF2": 0.97, "optB88-vdW": 0.92, "HSE06-D3(BJ)": 1.04, "ωB97M-V": 1.13, "spread": "0.21 eV (22%)"}, "reaction_energy_with_the_by_product_in_the_gas_eV": {"r²SCAN+rVV10": 4.0, "rev-vdW-DF2": 4.14, "optB88-vdW": 4.1, "HSE06-D3(BJ)": 3.87, "ωB97M-V": 3.74, "spread": "0.40 eV (10%)"}, "the_same_with_the_product_settled_to_a_lower_form_which_the_rates_do_not_use_eV": {"r²SCAN+rVV10": 2.6, "rev-vdW-DF2": 2.95, "optB88-vdW": 2.92, "HSE06-D3(BJ)": 2.49, "ωB97M-V": 2.49, "spread": "0.46 eV (18%)"}, "desorption_barrier_of_the_by_product_eV": {"r²SCAN+rVV10": 4.0, "rev-vdW-DF2": 4.05, "optB88-vdW": 4.04, "HSE06-D3(BJ)": 3.75, "ωB97M-V": 3.51, "spread": "0.54 eV (14%)"}, "vibrations": "calculated", "log10_prefactor_per_second_at_250_C": 12.4, "notes_on_the_results": {"doubts": ["By r²SCAN+rVV10 at 250 °C its product mostly falls back, so its rate rests on the assumed further step, and would be higher if that is quicker.", "Another proposed path, which might be lower, came to nothing in DFT."]}}, "log10_rate_of_the_fastest_reaction_per_site_per_second": {"r²SCAN+rVV10": [-12.3, -11.9, -11.7], "rev-vdW-DF2": [-13.2, -12.7, -12.3], "optB88-vdW": [-12.9, -12.4, -12.1], "HSE06-D3(BJ)": [-13.6, -12.9, -12.5], "ωB97M-V": [-15.0, -14.1, -13.5], "spread": [2.7, 2.2, 1.8]}, "other_reactions": [{"equation": "Ru(C₅H₅)* + H₂ → RuH(C₅H₅)* + H*, with that H on an atom that held the fragment", "r²SCAN+rVV10": {"top_eV": 0.51, "reaction_energy_eV": 0.4}, "notes_on_the_results": {"doubts": ["At 250 °C its product mostly falls back."]}}]}}, "comparison": {"about": "These are calculated steps on ideal slabs, and no forecast of whether or where a film grows, even where the methods agree. A rule that we built on such steps called 22 of 50 published cases of selective deposition rightly (44%), where always saying “no selectivity” gets 25. What follows comes from the same states as the rates above. The precursor's uptake is how often an empty site gains it for at least a second. Where the bound molecule stays that long, every collision is assumed to count, less any that a calculated saddle before that state turns back. Otherwise it's the collisions times the chance of its likeliest reaction that leaves its central atom there. It has a range where a product can fall back or carry that atom off, or where the whole molecule, if it ignored its neighbours, would fill most sites but leaves within a second, as the further step that uses that state up takes a second or no time. Where r²SCAN+rVV10 has a by-product leave within that second, its calculated exit is the further step, and gives no range.", "log10_of_the_precursor's_uptake_on_NH-covered TiN_over_that_on_SiO₂": {"r²SCAN+rVV10": ["-20.0 to -15.1", -12.1, -10.7], "rev-vdW-DF2": ["-19.8 to -15.5", -12.6, -11.1], "optB88-vdW": ["-21.2 to -16.5", -12.9, -11.4], "spread": [1.4, 0.8, 0.7]}, "at_250_C": "By r²SCAN+rVV10, on NH-covered TiN the precursor is taken up by reacting (N–H* + RuCp₂ → N–Ru(C₅H₅)* + CpH), at under 10^-10 s⁻¹. On SiO₂ the precursor is taken up by reacting (O–H* + RuCp₂ → O–Ru(C₅H₅)* + CpH), at under 10^-10 s⁻¹. Its calculated uptake is at least tenfold faster on SiO₂ by all 3 methods. It's under 10^-4 s⁻¹ on both by all 3 methods."}, "run_times": {"about": "Measured hours of all the calculations that this pair draws on, most of which other records share. A card is a GPU.", "programs": ["dft", "dft", "PET-MAD-S 1.6.0", "simple-dftd3 1.7"], "r²SCAN+rVV10": {"core_hours": 872.28}, "rev-vdW-DF2": {"core_hours": 32.37}, "optB88-vdW": {"core_hours": 33.17}, "HSE06-D3(BJ)": {"core_hours": 29.04, "card_hours": 0.06}, "ωB97M-V": {"core_hours": 95.82, "card_hours": 0.15}, "searches, and other runs": {"core_hours": 194.69, "card_hours": 0.12}}}